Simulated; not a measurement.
{"formula": "CoAuSnSe3", "space_group": "Cmcm", "property": "Bader charges", "method": {"name": "r²SCAN, with Bader's analysis of the density", "program": "our DFT code", "known_error": "In our tests on over 100 crystals, our DFT code's and VASP's mean charges of an element differed by 0.01 e in the median, and by about 0.3 e at most, in perchlorates, where our DFT code's match a calculation with all the electrons."}, "notes": ["Sites are numbered by element in the order of the structure's list, and are given only where an element's atoms differ by 0.05 e or more.", "A Bader charge is not an oxidation state: in a salt it's usually smaller, and in an alloy it also counts how the atoms share the space.", "Our own script averages the atoms' charges, and gives any maximum of the density on a bond between two like atoms of a non-metal or metalloid to those atoms.", "Electrons between the atoms, as in an electride, count as an atom's unless the density has a maximum there.", "The values leave out spin–orbit coupling.", "The remaining notes are on the crystal's structure and ground state.", "Without a U, r²SCAN can turn an insulating sulfide or selenide with moments into a metal, as r²SCAN did GaV₄S₈ in our tests, though most such metals had no gap in HSE06 either.", "r²SCAN can give a metal moments that are too large, or that the real one lacks, and can choose the wrong order."], "structure": {"cell": {"a": 3.716, "b": 13.927, "c": 10.082}, "sites": [["Co", "4a", 0, 0, 0], ["Au", "4c", 0, 0.3302, 0.25], ["Sn", "4c", 0, 0.6782, 0.25], ["Se", "4c", 0, 0.036, 0.25], ["Se", "8f", 0, 0.3889, 0.0172]], "relaxed_in": "r²SCAN", "starting_structure": "a calculated one from the Open Quantum Materials Database"}, "values": {"mean_charges_e": {"Co": 0.64, "Au": -0.17, "Sn": 1.04, "Se": -0.51}, "charges_of_unlike_sites_e": {"Se1": -0.61, "Se2": -0.45}, "mean_basin_volumes_Å3": {"Co": 11.2, "Au": 24.8, "Sn": 20.3, "Se": 24.7}}, "ground_state": {"method": "r²SCAN", "program": "our DFT code", "energy_above_hull_meV_per_atom": 90, "magnetic_order": "antiferromagnetic"}, "run_times": {"this_property": ["Our DFT code, r²SCAN single point with Bader charges (24 atoms, 240 k-points, spin-polarised): 3.1 min on 16 vCPUs (AMD EPYC)."]}}